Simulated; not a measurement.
{"material": "Pm-3m TiRe(111) on Fm-3m CoSi₂(111)", "family": "joints between two conductors", "design": {"substrate": "CoSi2", "film": "TiRe", "fit": 1}, "method": "One abrupt interface between two stoichiometric slabs in vacuum, at 0 K, with the film strained to the substrate. Indices are on the axes of each space group's standard setting. Each crystal was relaxed beforehand in r²SCAN+rVV10 in VASP. The learned potential PET-MAD ranked its faces and endings, and with D3 chose the arrangement, and but for magnetic metals and some other magnets set the film's thinning and inner displacements and each slab's far face, which DFT holds as they are. r²SCAN+rVV10 in our DFT code (PAW, 480 eV, dipole correction) relaxed up to 6 Å on each side of the interface, and the same atoms of each slab alone, for up to three pairs of endings. The values are those of the pair with the highest work of separation less the cost of its two cuts, which is the potential's less what the bare slabs gain in DFT.", "check_against_measurements": {"summary": "The works were compared with published values for 30 pairs. The 6 pairs of solid elements, whose values rest on estimated surface energies, were 0.27 J/m² off (root mean square), but the 24 of a metal on a carbide, nitride or boride, mostly measured as liquid drops and then raised by 28% (the median by which the solid metals' calculated surface energies exceed their liquids' measured surface tensions), were 1.3 J/m² too high on average, and their differences hardly beat predicting none (1.15 against 1.26 J/m²). The work functions of 41 faces, nearly all of elements, were 0.31 eV off, and 0.11 eV too low on average. Works between other compounds, and the distance, are unchecked. About a fifth of the library was added after this comparison: most of its magnets, ordered alloys and semimetals, every crystal of over 24 atoms, and those with Pr, Nd or a noble gas.", "properties": {"work of separation": {"bar": "missed, with an error in a change of 1.18 J/m², against a bar of 0.45 and 1.44 for predicting no change", "least_change_taken_as_resolved": "1.45 J/m²"}, "contact potential": {"bar": "missed, with an error in a change of 0.41 eV, against a bar of 0.30 and 0.82 for predicting no change", "least_change_taken_as_resolved": "0.45 eV"}}}, "warnings": ["Nothing tests how far the two crystals would react in time, or whether this interface could be grown. Other faces, endings or oxygen contents can give very different values."], "caution": "Some of these results are doubtful; see the notes after them.", "substrate": {"formula": "CoSi2", "space_group": "Fm-3m", "lattice_lengths_A": [5.308, 5.308, 5.308], "face": "(111)", "cells_in_the_ending": 1, "outer_planes_before_relaxing": "Si, Co at 0.8 Å, Si at 1.5 Å", "on_the_relaxed_bare_face": "each element's outermost atom lies at a depth of 0.0 Å for Si and 0.7 Å for Co", "bare_work_function_eV": 5.22}, "film": {"formula": "TiRe", "space_group": "Pm-3m", "lattice_lengths_A": [3.097, 3.097, 3.097], "face": "(111)", "cells_in_the_ending": 1, "outer_planes_before_relaxing": "Re, Ti at 0.9 Å, Re at 1.8 Å, Ti at 2.7 Å", "on_the_relaxed_bare_face": "each element's outermost atom lies at a depth of 0.0 Å for Re and 0.6 Å for Ti", "note": "The lattice lengths are the unstrained crystal's, and the bare levels the strained film's.", "bare_work_function_eV": 4.42}, "fit": "3 cells of TiRe(111) on 4 of CoSi₂(111), with [11-2] along [10-1], in 48.8 Å² and 90 atoms; the film is strained by −1.0% and −1.0% in the plane and +1.3% along its normal", "values": {"work_of_separation_J_per_m2": 4.77, "shortest_distance_across_A": 2.41, "contact_potential_eV": -0.81}, "standard_errors": {}, "definitions": {"work_of_separation_J_per_m2": "The energy to part the interface into two relaxed slabs, with the film still strained.", "shortest_distance_across_A": "The shortest distance between an atom of the substrate and one of the film.", "contact_potential_eV": "The film's work function less the substrate's, on the bare faces that join."}, "search": ["the learned potential PET-MAD, with D3's dispersion, relaxed 32 placings of 2 pairs of endings, and has a work of separation of 5.25 J/m² for this one", "CoSi₂ ends, before relaxing and in one cell of its face, in Si, Co at 0.8 Å, Si at 1.5 Å", "TiRe ends, before relaxing and in one cell of its face, in Re, Ti at 0.9 Å, Re at 1.8 Å, Ti at 2.7 Å"], "other_endings": ["in the same DFT with TiRe ending in Ti, Re at 0.9 Å, Ti at 1.8 Å, Re at 2.7 Å, which ranks 0.82 J/m² behind: contact potential −1.46 eV and work of separation 3.99 J/m², with a bare work function of 3.76 eV for TiRe and Ti–Si nearest across (its joined cell's furthest atom, of Si, moved 2.37 Å; less sure, for a rearranged joined cell and the start of a reaction or of mixing)"], "bonding": "shortest distance across 2.41 Å (Re–Co, the film's atom first); contacts within 1.17 times their covalent radii and 0.7 Å of both atoms' shortest: Re–Co 12.3 per nm² at 2.41–3.10 Å, Re–Si 36.9 per nm² at 2.44–3.06 Å, Ti–Si 14.3 per nm² at 2.53–2.82 Å, Ti–Co 2.0 per nm² at 2.68 Å", "structure": {"cell_A": [[7.507, 0.0, 0.0], [-3.753, 6.501, 0.0], [0.0, 0.0, 38.4]], "symbols": "Si Co Si Si Co Si Si Co Si Si Co Si Si Co Si Si Co Si Si Co Si Si Co Si Si Co Si Si Co Si Si Co Si Si Co Si Si Co Si Si Co Si Si Co Si Si Co Si Ti Re Ti Re Ti Re Ti Re Ti Re Ti Re Ti Re Ti Re Ti Re Ti Re Ti Re Ti Re Ti Re Ti Re Ti Re Ti Re Ti Re Ti Re Ti Re Ti Re Ti Re", "substrate_atoms": 48, "positions_from_the_learned_potential_A": [[-0.01, 2.17, 7.43], [3.75, 6.5, 8.05], [1.87, 1.08, 8.82], [7.5, 0.0, 10.35], [1.87, 1.08, 11.12], [-0.0, 2.17, 11.89], [1.89, 1.07, 13.41], [-0.0, 2.16, 14.07], [0.0, 0.03, 14.86], [-0.0, 2.17, 16.32], [7.4, 0.05, 17.12], [1.47, 0.17, 18.74], [-1.88, 5.42, 7.43], [5.63, 3.25, 8.05], [-0.0, 4.33, 8.82], [5.63, 3.25, 10.35], [-0.01, 4.33, 11.12], [-1.88, 5.42, 11.89], [-0.0, 4.35, 13.41], [-1.85, 5.42, 14.22], [-1.86, 3.23, 14.86], [-1.87, 5.53, 16.51], [-1.79, 3.29, 17.11], [0.97, 4.48, 18.74], [3.75, 2.17, 7.43], [-0.0, 6.5, 8.05], [5.63, 1.08, 8.82], [3.75, 0.0, 10.35], [5.62, 1.08, 11.12], [3.75, 2.17, 11.89], [5.61, 1.08, 13.41], [3.74, 2.14, 14.22], [3.74, 0.0, 15.07], [3.82, 2.1, 16.5], [3.73, 0.01, 17.59], [5.0, 1.9, 18.74], [1.87, 5.42, 7.43], [1.87, 3.25, 8.05], [3.75, 4.33, 8.82], [1.87, 3.25, 10.35], [3.75, 4.33, 11.12], [1.87, 5.42, 11.89], [3.75, 4.34, 13.44], [1.85, 5.44, 14.22], [1.85, 3.24, 14.87], [1.76, 5.39, 16.51], [1.86, 3.15, 17.13], [3.75, 4.34, 17.87], [3.74, 0.01, 30.97], [2.49, 2.18, 30.07], [4.99, 2.18, 29.26], [3.74, 0.01, 28.39], [2.48, 2.18, 27.44], [4.99, 2.18, 26.54], [3.73, 0.01, 25.66], [2.48, 2.18, 24.75], [5.0, 2.17, 23.85], [3.73, 0.01, 22.94], [2.47, 2.18, 22.05], [5.01, 2.17, 21.14], [3.73, 0.01, 20.25], [2.56, 2.28, 19.24], [-0.01, 2.18, 30.97], [-1.27, 4.34, 30.07], [1.24, 4.35, 29.26], [-0.02, 2.18, 28.39], [-1.27, 4.35, 27.44], [1.23, 4.34, 26.54], [-0.02, 2.18, 25.66], [-1.27, 4.34, 24.75], [1.22, 4.34, 23.86], [-0.02, 2.18, 22.9], [-1.26, 4.34, 22.05], [1.21, 4.33, 21.14], [-0.02, 2.18, 20.06], [-1.4, 4.37, 19.25], [3.74, 4.34, 30.97], [6.24, 0.01, 30.07], [1.24, 0.01, 29.26], [3.74, 4.35, 28.39], [6.24, 0.01, 27.44], [1.23, 0.01, 26.54], [3.73, 4.34, 25.66], [6.24, 0.01, 24.75], [1.23, 0.02, 23.86], [3.73, 4.35, 23.0], [6.23, 0.02, 22.05], [1.22, 0.05, 21.14], [3.73, 4.35, 20.39], [2.53, 6.4, 19.24]], "relaxed_positions_A": [[-0.01, 2.17, 7.43], [3.75, 6.5, 8.05], [1.87, 1.08, 8.82], [7.5, 0.0, 10.35], [1.87, 1.08, 11.12], [-0.0, 2.17, 11.89], [1.9, 1.07, 13.41], [0.0, 2.16, 14.08], [-0.0, 0.02, 14.89], [-0.01, 2.16, 16.33], [7.39, 0.05, 17.15], [1.47, 0.18, 18.77], [-1.88, 5.42, 7.43], [5.63, 3.25, 8.05], [-0.0, 4.33, 8.82], [5.63, 3.25, 10.35], [-0.01, 4.33, 11.12], [-1.88, 5.42, 11.89], [0.0, 4.35, 13.41], [-1.85, 5.43, 14.24], [-1.85, 3.24, 14.89], [-1.88, 5.52, 16.53], [-1.8, 3.31, 17.15], [0.97, 4.47, 18.78], [3.75, 2.17, 7.43], [-0.0, 6.5, 8.05], [5.63, 1.08, 8.82], [3.75, 0.0, 10.35], [5.62, 1.08, 11.12], [3.75, 2.17, 11.89], [5.61, 1.07, 13.41], [3.76, 2.14, 14.23], [3.75, 0.0, 15.1], [3.81, 2.12, 16.53], [3.73, 0.01, 17.6], [5.0, 1.89, 18.78], [1.87, 5.42, 7.43], [1.87, 3.25, 8.05], [3.75, 4.33, 8.82], [1.87, 3.25, 10.35], [3.75, 4.33, 11.12], [1.87, 5.42, 11.89], [3.75, 4.33, 13.44], [1.85, 5.43, 14.24], [1.86, 3.23, 14.9], [1.77, 5.38, 16.53], [1.86, 3.15, 17.15], [3.74, 4.34, 17.92], [3.74, 0.02, 31.05], [2.49, 2.18, 30.15], [4.99, 2.19, 29.34], [3.74, 0.02, 28.47], [2.48, 2.19, 27.52], [4.99, 2.18, 26.63], [3.73, 0.02, 25.74], [2.48, 2.18, 24.83], [4.99, 2.18, 23.93], [3.73, 0.01, 23.01], [2.48, 2.18, 22.11], [5.02, 2.17, 21.2], [3.73, 0.01, 20.27], [2.55, 2.31, 19.3], [-0.02, 2.18, 31.05], [-1.27, 4.35, 30.15], [1.24, 4.35, 29.34], [-0.02, 2.19, 28.47], [-1.27, 4.35, 27.52], [1.23, 4.35, 26.63], [-0.02, 2.18, 25.74], [-1.27, 4.35, 24.83], [1.22, 4.35, 23.93], [-0.02, 2.18, 22.98], [-1.27, 4.34, 22.11], [1.2, 4.32, 21.2], [-0.02, 2.18, 20.08], [-1.42, 4.34, 19.3], [3.74, 4.35, 31.05], [6.24, 0.02, 30.15], [1.24, 0.02, 29.34], [3.74, 4.35, 28.47], [6.24, 0.02, 27.52], [1.23, 0.02, 26.63], [3.73, 4.35, 25.74], [6.24, 0.02, 24.83], [1.24, 0.02, 23.93], [3.73, 4.35, 23.05], [6.24, 0.02, 22.11], [1.22, 0.05, 21.2], [3.73, 4.35, 20.46], [2.56, 6.39, 19.3]], "largest_force_eV_per_A": 0.044}, "notes_on_the_results": {"warnings": ["The joined cell has rearranged, moving an atom of Si in CoSi₂ by 1.3 Å, and another search could end elsewhere."]}, "run_times": ["structure search with the learned potential PET-MAD and D3 (90 atoms): 326 s on 16 vCPUs (AMD EPYC).", "r²SCAN+rVV10 relaxation of a slab in our DFT code, 5 runs (42 to 90 atoms): 122 to 514 s each on 16 vCPUs (Intel Xeon).", "r²SCAN+rVV10 single point of a slab in our DFT code, 5 runs (42 to 90 atoms): 63 to 391 s each on 16 vCPUs (Intel Xeon)."]}